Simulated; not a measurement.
{"formula": "Ba3Pd4Sb4", "space_group": "Pmmm", "property": "orbital make-up of the electronic states", "method": {"name": "r²SCAN+rVV10, with Löwdin's projections of the states", "program": "our DFT code", "known_error": "In our tests on 61 crystals, our DFT code and VASP agreed within 0.05 eV on a centre and 1 point on a share nine times in ten, but another choice of orbitals often changes a share by 10 to 60% of itself, and typically moves a centre by 0.1 eV, or by 0.3 for an early metal's d and 0.7 for a metal's p."}, "notes": ["Our DFT code projects the states on free atoms' orbitals, made orthogonal by Löwdin's method, and our own script averages over energy, so counts and shares are approximate.", "A shell's centre is the mean energy of the middle 80% of its filled states, over all its element's atoms, and its marks are the means around their 10% and 90% points. Its count includes its share of the bonds, so a formally empty shell has one too.", "Energies are from the Fermi level, and states are counted down to −12 eV, or −17 for Ba 5p, Sb 5s and Sb 5p. A shell may have gaps between its marks, so its centre is a mean and needn't be a level. Weight in a distant band can pull a mark far out, and the centre too.", "Densities of states are of both spins, and are converged to about 5%, except beside narrow peaks and in dips. Those at the Fermi level are averaged over about 0.1 eV, so beside a steep edge they take in its tail.", "The rest of the states lies in shells that aren't named, such as most elements' outer s, or in no orbital, as between the atoms. Most metals' empty p shells aren't projected on, so their neighbours' counts and shares take in part of that weight.", "The empty d shell of Ba is projected on for the shares, and not for the counts.", "The d shell of Ba is wide enough to take in part of the neighbours' states, so its weight at the Fermi level can be too high.", "These states are calculated without spin–orbit coupling, which would split Ba 5p and Sb 5p."], "caution": "The crystal's structure or ground state is in some doubt; see the notes after the results.", "structure": {"cell": {"a": 4.688, "b": 4.688, "c": 13.531}, "sites": [["Ba", "1a", 0, 0, 0], ["Ba", "2r", 0, 0.5, 0.3027], ["Pd", "1c", 0, 0, 0.5], ["Pd", "1h", 0.5, 0.5, 0.5], ["Pd", "2s", 0.5, 0, 0.1934], ["Sb", "2s", 0.5, 0, 0.3898], ["Sb", "2t", 0.5, 0.5, 0.1079]], "relaxed_in": "r²SCAN+rVV10", "starting_structure": "a calculated one from the Open Quantum Materials Database"}, "values": {"filled_shells": {"Ba 5p": {"electrons_per_atom": 6.0, "centre_eV": -13.42, "lower_mark_eV": -13.6, "upper_mark_eV": -12.7}, "Pd 4d": {"electrons_per_atom": 9.5, "centre_eV": -2.72, "lower_mark_eV": -4.1, "upper_mark_eV": -1.5}, "Sb 5s": {"electrons_per_atom": 1.7, "centre_eV": -9.44, "lower_mark_eV": -11.1, "upper_mark_eV": -5.2}, "Sb 5p": {"electrons_per_atom": 3.9, "centre_eV": -2.72, "lower_mark_eV": -5.5, "upper_mark_eV": -0.6}}, "states_at_the_fermi_level_per_eV_per_atom": 0.3, "mean_states_per_eV_per_atom_in_ranges_from_the_fermi_level": {"−1.5 to 0 eV": 0.63, "−0.3 to 0 eV": 0.34, "0 to 0.3 eV": 0.28, "0 to 1.5 eV": 0.32}, "shares_at_the_fermi_level_percent": {"Sb 5p": 48, "Ba 5d": 23, "Pd 4d": 20, "Sb 5s": 3, "the rest": 7}, "states_at_the_fermi_level_per_eV_per_atom_of_its_element": {"Ba 5d": 0.26, "Pd 4d": 0.17, "Sb 5s": 0.021, "Sb 5p": 0.4}}, "ground_state": {"method": "r²SCAN+rVV10", "program": "our DFT code", "energy_above_hull_meV_per_atom": 17, "magnetic_order": "none"}, "notes_on_the_results": {"notes": ["Within 1.5 eV of the Fermi level the density of states, per eV and atom and averaged over about 0.1 eV, is highest (0.95) at −0.65 eV. Within 1.5 eV of the Fermi level it is lowest (0.16) at +0.55 eV.", "The remaining notes are on the crystal's structure and ground state.", "The crystal lies 17 meV per atom above another structure of this formula, one from Alexandria in space group C2/m."]}, "run_times": {"this_property": ["Our DFT code, r²SCAN+rVV10 single point with density of states, 2 runs (11 atoms, 192 k-points, 980-point k-mesh for the density of states): 44 to 73 s each on 16 vCPUs (Intel Xeon).", "Of these, the runs added for the analysis of the shells (methods run: r²SCAN+rVV10) used 12 vCPU-minutes.", "Of these, the runs added for the analysis of the Fermi level (methods run: r²SCAN+rVV10) used 19 vCPU-minutes.", "A calculation may also rest on runs that weren't added for it."]}}